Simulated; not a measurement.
{"formula": "La2Rh3CuP4", "space_group": "P-4m2", "property": "relaxed structure and formation energy", "method": {"name": "r²SCAN", "program": "dft", "known_error": "On compounds other than oxides and halides in our tests, it missed measured formation enthalpies by 0.06 eV per atom and volumes by 1.6% on average. Its competing phases and elements may have used any of our builds. Put on one zero, their energies agreed within 0.13 meV per atom in nine of ten, but about one magnetic run in fifty ended in another state."}, "notes": ["A learned potential took the relaxation's first steps, and DFT finished it. No distortion of lower symmetry was looked for, except any that an order of spins or orbitals brings, so the crystal may be unstable against one.", "The hull is built from a list of measured and predicted phases of these elements, in the same method. Most of those were relaxed by a learned potential and then loosely by DFT, which in a few left the potential's cell as it was.", "In our tests the cohesive energies of 22 transition metals missed by 0.4 eV per atom on average, and a compound carries its elements' errors in proportion.", "The states at the Fermi level are averaged over about 0.1 eV.", "A label such as Rh1 counts that element's sites, in the structure's order.", "The formation energy is relative to double hcp La, fcc Rh, fcc Cu and black P (measured enthalpies usually start from red P or else from white P, which lies higher).", "Our list of phases has no other structure of this formula, so none was compared."], "values": {"formation_energy_eV_per_atom": -1.132, "energy_above_hull_meV_per_atom": 16, "cohesive_energy_eV_per_atom": 5.29, "band_gap_eV": 0.0, "states_at_fermi_level_per_eV_per_atom": 0.42, "unenhanced_sommerfeld_coefficient_mJ_per_K2_per_mol_of_atoms": 1.0, "density_g_per_cm3": 7.56, "volume_Å3_per_atom": 16.99, "magnetic_order": "none", "dimensions_of_bonding": 3, "is_polar": false, "nearest_neighbours_Å": {"Rh–P": 2.35, "Cu–P": 2.46, "La–P": 3.15}, "neighbours": {"La": "8 P (4 at 3.15 and 4 at 3.21 Å), 7 Rh (2 at 3.21, 4 at 3.26 and 1 at 3.36 Å) and 2 Cu at 3.21 Å [1 more P at 3.67 Å]", "Rh1": "4 P at 2.46 Å, 4 Cu at 2.99 Å and 4 La at 3.21 Å [RhP₄ tetrahedron, angles 105 to 118°]", "Rh2": "5 P (4 at 2.35 and 1 at 2.45 Å) and 5 La (4 at 3.26 and 1 at 3.36 Å) [distorted RhP₅ square pyramid]", "Cu": "4 P at 2.46 Å, 4 Rh at 2.99 Å and 4 La at 3.21 Å [CuP₄ tetrahedron, angles 105 to 118°]", "P1 and P2": "4 Rh at 2.35 Å and 4 La at 3.15 Å", "P3": "3 Rh (1 at 2.45 and 2 at 2.46 Å), 2 Cu at 2.46 Å and 4 La at 3.21 Å"}, "shortest_distances_of_other_pairs_Å": {"Rh–Rh": 3.63}, "lowest_mixture_of_other_formulas": [{"formula": "La4Rh8P9", "space_group": "Cmcm", "share_of_atoms": 0.764, "formation_energy_eV_per_atom": -1.217, "structure_is_from": "the Materials Project"}, {"formula": "LaP", "space_group": "Fm-3m", "share_of_atoms": 0.109, "formation_energy_eV_per_atom": -1.823, "structure_is_from": "the Materials Project"}, {"formula": "Cu", "share_of_atoms": 0.1}, {"formula": "RhP2", "space_group": "P2_1/c", "share_of_atoms": 0.027, "formation_energy_eV_per_atom": -0.741, "structure_is_from": "the Materials Project"}], "energy_above_that_mixture_meV_per_atom": 16}, "structure": {"cell": {"a": 4.231, "c": 9.491}, "sites": [["La", "2g", 0, 0.5, 0.2541], ["Rh", "1a", 0, 0, 0], ["Rh", "2g", 0, 0.5, 0.6086], ["Cu", "1b", 0.5, 0.5, 0], ["P", "1c", 0.5, 0.5, 0.5], ["P", "1d", 0, 0, 0.5], ["P", "2g", 0, 0.5, 0.8671]], "relaxed_in": "r²SCAN", "before_relaxation": {"source": "a calculated one from the Alexandria database", "space_group": "P-4m2", "cell": {"a": 4.246, "c": 9.537}, "sites": [["La", "2g", 0, 0.5, 0.2543], ["Rh", "1a", 0, 0, 0], ["Rh", "2g", 0, 0.5, 0.6104], ["Cu", "1b", 0.5, 0.5, 0], ["P", "1c", 0.5, 0.5, 0.5], ["P", "1d", 0, 0, 0.5], ["P", "2g", 0, 0.5, 0.8661]]}}, "notes_on_the_results": {"notes": ["Through its 8 P, La shares faces with 4 La and 5 Rh, edges with 4 La, 2 Rh and 2 Cu, and corners with 4 La, 8 Rh and 4 Cu. Through its 4 P, Rh1 shares edges with 4 La and 4 Cu, and corners with 8 La and 8 Rh (Rh–P–Rh 118 to 121°). Through its 5 P, Rh2 shares faces with 5 La, edges with 4 Rh, and corners with 4 La, 6 Rh (Rh–P–Rh 121 to 128°) and 2 Cu. Through its 4 P, Cu shares edges with 4 La and 4 Rh, and corners with 8 La, 4 Rh and 4 Cu (Cu–P–Cu 118°).", "No lower state came from starting with parallel or opposed spins."]}, "run_times": {"relaxation_and_ground_state": ["The learned potential PET-MAD, first guess at the structure, which DFT may not use (10 atoms): 13 s on 4 vCPUs (AMD EPYC).", "r²SCAN single point, 10 runs: from 9 s (10 atoms, 196 k-points, light settings) to 34 s (20 atoms, 98 k-points, spin-polarised, light settings) on 4 vCPUs (AMD EPYC), summing to 3.0 min.", "r²SCAN single point (20 atoms, 128 k-points, spin-polarised, light settings): 20 s on 16 vCPUs (AMD EPYC).", "r²SCAN relaxation, 2 runs (10 atoms): 13 s (256 k-points, 5 steps) and 17 s (576 k-points, 4 steps) on 16 vCPUs (AMD EPYC).", "r²SCAN single point with band energies (10 atoms, 294 k-points, bands at 144 k-points): 13 s on 16 vCPUs (AMD EPYC).", "Together these used 30 vCPU-minutes."]}}